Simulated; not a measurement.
{"formula": "ZrRh3", "space_group": "Pm-3m", "property": "the elastic constants, and the bulk, shear and Young's moduli", "method": {"name": "small strains, starting from the crystal as relaxed in r²SCAN", "program": "VASP 6.6.1", "run_in": "r²SCAN", "as_run": ["VASP strained the relaxed crystal, in r²SCAN."], "in_general": "The cell is strained slightly along each independent direction, its atoms are relaxed, and the elastic constants are read from the stresses, in the ground state's own method and magnetic order. The moduli are Hill's means for a dense polycrystal at 0 K. They say how a perfect crystal gives at first, and nothing of when it yields or breaks. Our DFT code, VASP or ABINIT gives the forces and stresses, and our own scripts fit the constants to them. Outside our DFT code they also relax the atoms, and they correct VASP's stress for its cutoff."}, "notes": ["VASP strained the relaxed crystal, in r²SCAN."], "values": {"bulk_modulus_in_GPa": 229, "shear_modulus_in_GPa": 120, "Young's_modulus_in_GPa": 307}, "structure": {"cell": {"a": 3.931}, "sites": [["Zr", "1a", 0, 0, 0], ["Rh", "3c", 0, 0.5, 0.5]], "relaxed_in": "r²SCAN", "starting_structure": "a measured one from the Crystallography Open Database"}, "notes_on_the_results": {"notes": ["Elastic constants in GPa (atoms relaxed under strains of about 2%): C₁₁ = 344, C₁₂ = 172, C₄₄ = 150.", "A polycrystal, by Hill's mean: bulk modulus 229 GPa, shear modulus 120 GPa, Young's modulus 307 GPa, Poisson's ratio 0.28."]}, "run_times": {"this_calculation": ["The learned potential PET-OMat, finite-difference Hessian to precondition DFT's relaxation, 2 runs (4 atoms): 1 s each on 4 vCPUs (Intel Xeon).", "VASP, r²SCAN relaxation in a fixed cell for the elastic constants, 2 runs (4 atoms, 19×19×19 k-mesh, 1 step): 3.4 to 6.2 min each on 32 vCPUs (AMD EPYC).", "Together these used 5.1 vCPU-hours."]}}